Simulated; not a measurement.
{"formula": "TiO2", "space_group": "P2_1/c", "property": "point defect", "of": {"defect": "interstitial Li"}, "method": {"name": "r²SCAN supercell at one k-point, searched from several starting structures in PBEsol, relaxed in VASP, given its energies by single points in our DFT code, corrected for its size, and set against HSE06's band edges", "program": "VASP 6.6.1 for the supercells' structures, with our DFT code for their energies, our DFT code for the band edges and the permittivity, and pydefect 0.10.1 for the correction", "known_error": "This sort of defect wasn't checked systematically, but donors' levels deeper than 0.1 eV were 0.4 eV from measured ones on average, and anion vacancies' 0.6 eV; formation energies were 0.5 eV off for Schottky and Frenkel pairs, nearly all in halides, and a like calculation of neutral oxygen vacancies was 0.8 eV off. All those tests but the oxygen vacancies' had VASP's energies for the supercells, and not our DFT code's. The cells weren't relaxed again in our DFT code, which would usually change the energies only slightly."}, "notes": ["Charges from +1 to −1 were calculated, in a supercell of 96 atoms whose images lie 10.1 Å apart. There, at one mean-value k-point, away from Γ, VASP relaxed eight defect structures with PBEsol, and then, with r²SCAN, the best at each charge that the defect held. A relaxation stops, often at its first step in the second functional, once it is predicted to gain under 4 meV more in the first or 8 meV in the second, and that gain is counted. One that runs out of steps may have up to 50 meV left. The size correction (after Kumagai and Oba) uses a static permittivity of 21 to 30 by axis.", "Only its likeliest places were calculated, so a lower one may have been missed. Only the nearest neighbours are listed, so longer bonds may be left out. In such a compound of Ti, HSE06's gap may be too wide as well as too narrow, and the levels' depths err with it. The edges' error also passes into the formation energies of charged states, and of those with a shallow or localised carrier.", "The remaining notes are on the crystal's structure and ground state.", "The gap in r²SCAN is typically 20 to 30% too narrow, by our tests."], "caution": "Some of these results are doubtful; see the notes after them.", "values": {"host_band_gap_eV": 3.84, "stable_charges": [1, 0], "further_charges_may_be_stable": true, "transition_levels": [{"charges": "+1/0", "above_valence_band_eV": null, "below_conduction_band_eV": null}], "formation_energy_with_fermi_level_at_valence_band_top_eV": {"+1": -1.34, "0": null}, "formation_energy_with_fermi_level_in_mid_gap_eV": 0.58, "growth_for_these_energies": {"favours_the_defect": "most", "chemical_potentials_from_elements_at_0_K_eV": {"Li": -2.33}, "in_equilibrium_with": ["solid Ti₉O₁₇ from the Materials Project", "solid Li₂Ti₄O₉ from the Materials Project"]}, "unpaired_electrons": {"+1": 0, "0": 1}}, "structure": {"cell": {"a": 4.804, "b": 4.866, "c": 5.04, "beta": 99.87}, "sites": [["Ti", "4e", 0.223, 0.0545, 0.2855], ["O", "4e", 0.0537, 0.742, 0.5366], ["O", "4e", 0.4365, 0.1777, 0.6477]], "relaxed_in": "r²SCAN", "starting_structure": "a calculated one from the Materials Project"}, "ground_state": {"method": "r²SCAN", "program": "our DFT code", "energy_above_hull_meV_per_atom": 41, "magnetic_order": "none"}, "notes_on_the_results": {"notes": ["Aligned by the mean electrostatic potential, HSE06's valence-band top lies 0.60 eV below r²SCAN's, and its conduction-band bottom 0.56 eV above r²SCAN's, whose gap is 2.68 eV with the supercell's settings. Unless it is said below, a deep level stays put while those edges move, so its depth changes by that edge's shift.", "The formation energies and levels are from single points in our DFT code with r²SCAN, at the same k-point, on the structures that VASP relaxed: the perfect cell's and the defect's at a charge of +1, and also as the trapped electron distorts it. The elements' energies are our DFT code's too, as the chemical potentials are. The structures, the spins, the orbitals that decide which states count and the relaxation that follows a capture are VASP's. So are r²SCAN's own gap and band edges above.", "It isn't known whether the defect can turn negative.", "At a charge of +1, it has 5 O at 1.77 to 2.01 Å. At a charge of 0 the defect has the localised electron. 49% of its orbital is on one Ti, with 8% on another Ti nearby. The first Ti's 7 bonds to O, of 1.91 to 2.15 Å, lengthen by between 0.00 and 0.08 Å.", "From its element at 0 K, whatever else that would form, it costs 2.33 eV less.", "The following capture's numbers are only for information, and aren't settled, since the energy of one of its two charges isn't. At a charge of 0 the defect can capture a hole from the valence-band top, which frees 3.54 eV. The atoms then move, by 0.8 amu^½ Å in mass-weighted distance, and give 0.40 eV to phonons, so the emission peaks at 3.14 eV. Of that relaxation, 0.19 eV is the correction for the cell's size, mostly for the ions' polarisation beyond it. The motion and its forces are only those within the cell. By the forces that set off that motion, the phonons' mean energy is 78 meV, and so the Huang–Rhys factor is 5.2. That makes the band 0.42 eV wide at half its height in the cold, and 0.44 eV at 300 K. The two states' parabolas cross 6.1 eV up, which is the classical barrier to capture without light. Any error in HSE06's gap passes into these energies.", "At a charge of 0 the electron is loosely trapped. In our tests such ones came out up to 1.1 eV deeper than in HSE06, so that charge's energy and levels aren't settled.", "These numbers aren't settled, and are only for information. With the Fermi level at the valence-band top, the formation energy came out at 2.20 eV at a charge of 0. A localised carrier's energy is from an orbital of the distorted cell without it, and moves with its band edge from r²SCAN to HSE06. Counted from the valence-band top, the runs put the level (+1/0) at 3.54 eV.", "O₂ is taken as no richer than at 1000 K and 1 bar, and all else is at 0 K. With the Fermi level less than 1.34 eV above the valence-band top its energy is below zero, so it would form until it had pushed the Fermi level back.", "The remaining notes are on the crystal's structure and ground state.", "The crystal lies 41 meV per atom above another structure of this formula, a measured one (COD 7206075) in space group I4_1/amd.", "Another structure of this formula, a measured one (COD 9001681) in space group P4_2/mnm, lies 27 meV per atom below the crystal."]}, "run_times": {"this_property": ["Our DFT code, r²SCAN single point (12 atoms, 90 k-points): 7 s on 4 vCPUs (AMD EPYC).", "Our DFT code, HSE06 single point with band energies (12 atoms, 90 k-points, bands at 5 k-points): 59 s on 16 vCPUs (AMD EPYC).", "Our DFT code, r²SCAN single point with band energies (12 atoms, 160 k-points, bands at 4 k-points): 10 s on 4 vCPUs (AMD EPYC).", "Our DFT code, r²SCAN DFPT Γ-point phonons, permittivity and Born charges with their ground state (12 atoms, 126 k-points, further k-points of its own for the field's response): 22 s on 16 vCPUs (AMD EPYC).", "pydefect, finite-size charge corrections, 17 runs: 2 to 5 s each on 4 vCPUs (AMD EPYC), summing to 46 s.", "Our DFT code, r²SCAN single point, 3 runs (1 k-point): from 79 s (96 atoms) to 85 s (97 atoms, charged cell) on 4 vCPUs (Intel Xeon), summing to 4.1 min.", "Our DFT code, r²SCAN single point with band energies (12 atoms, 160 k-points, bands at 18 k-points): 14 s on 4 vCPUs (Intel Xeon).", "Its runs, timed or not, include those on the perfect crystal, and any on an element, but not those behind its hull of competing phases."]}}